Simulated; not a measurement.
{"formula": "Zr6RhBi", "space_group": "Pm-3", "property": "electric field gradients and quadrupole couplings", "method": {"name": "r²SCAN", "program": "dft", "known_error": "In our tests on 74 crystals, 83 quadrupole couplings of various elements lay typically 10% from the measured ones, and within 25% four times in five, though small ones can be far off."}, "notes": ["The gradients are for atoms at rest. Vzz is the tensor's principal value of largest size. A coupling is the size of eQVzz/h, for the isotope's tabulated quadrupole moment Q (Stone, IAEA, INDC(NDS)-0833, 2021).", "Spin–orbit coupling is left out, which can move the gradients at and beside Bi. In our tests it moved some heavy elements' by next to nothing, and Bi's in Bi₂Se₃ by over half."], "caution": "Some of these results are doubtful; see the notes after them.", "structure": {"cell": {"a": 5.555}, "sites": [["Zr", "6f", 0.2384, 0, 0.5], ["Rh", "1a", 0, 0, 0], ["Bi", "1b", 0.5, 0.5, 0.5]], "relaxed_in": "r²SCAN", "starting_structure": "a calculated one from the Alexandria database"}, "values": {"sites": {"Zr": {"Vzz_1e21_V_per_m2": -10.0, "asymmetry": 0.84, "Vzz_axis": "along ⟨100⟩", "isotope": "91Zr", "quadrupole_coupling_size_MHz": 42.7, "highest_NQR_line_MHz": 11.6}, "Rh": {"Vzz_1e21_V_per_m2": 0.0}, "Bi": {"Vzz_1e21_V_per_m2": 0.0}}}, "ground_state": {"method": "r²SCAN", "program": "dft", "energy_above_hull_meV_per_atom": 102, "magnetic_order": "none"}, "notes_on_the_results": {"notes": ["Where the asymmetry is near 1, Vzz's sign and axis say little."]}, "run_times": {"this_property": ["r²SCAN single point with electric field gradients (8 atoms, 2,662 k-points): 8 s on 16 vCPUs (AMD EPYC).", "r²SCAN single point with electric field gradients (8 atoms, 1,024 k-points): 14 s on 4 vCPUs (AMD EPYC).", "Together these used 3.1 vCPU-minutes."]}}